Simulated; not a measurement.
{"formula": "NaLi2CeI6", "space_group": "R3", "property": "magnetic ground state among collinear orders", "method": {"name": "r²SCAN+U (U = 1 eV on Ce)", "program": "dft", "known_error": "On oxides and halides of Ce and uranium we have tested it on only two measured magnets, which are too few to give its error."}, "notes": ["The moments are spins alone, and a site's is that within a sphere whose radius is about 0.4 of its atom's shortest bond.", "The values with spin–orbit coupling rest on a further run, with no atom moved and the spins started along c. All the others leave it out. A small change in Ce's spin doesn't show that the coupling matters little.", "The electrons with a U may settle in several states, and this is the lowest that a search found in this cell. The moment on Ce is the spin alone, without the orbital moment, which opposes the spin and is usually larger.", "In our tests on UO₂, CeO₂ and CeF₃, the gap in r²SCAN+U was about 1 to 3 eV too narrow (against the measured gaps in Chen and Kaltsoyannis, J. Phys. Chem. C 126, 11426, 2022; Lukens et al., Chemical Science, 2023; and Itoh et al., Journal of Luminescence, 2009)."], "caution": "Some of these results are doubtful; see the notes after them.", "values": {"magnetic_order": "ferromagnetic", "kind_of_order_is_decided_in_this_method": false, "net_moment_μB_per_formula_unit": 1.0, "magnetisation_T": 0.032, "site_moments_μB": {"Ce": 1.03}, "with_spin_orbit": {"sizes_of_spin_moments_μB": {"Ce": 1.02}, "net_spin_moment_μB_per_formula_unit": 0.99}, "without_it_on_the_same_k_points": {"sizes_of_spin_moments_μB": {"Ce": 1.03}, "net_spin_moment_μB_per_formula_unit": 1.0}}, "structure": {"cell": {"a": 7.742, "c": 21.355}, "sites": [["Na", "3a", 0, 0, 0], ["Li", "3a", 0, 0, 0.1907], ["Li", "3a", 0, 0, 0.6934], ["Ce", "3a", 0, 0, 0.5059], ["I", "9b", 0.0231, 0.3398, 0.766], ["I", "9b", 0.033, 0.6948, 0.2663]], "relaxed_in": "r²SCAN+U (U = 1 eV on Ce)", "starting_structure": "a calculated one from the Alexandria database"}, "ground_state": {"method": "r²SCAN+U", "program": "dft", "energy_above_hull_meV_per_atom": 27}, "notes_on_the_results": {"notes": ["The competing phase LiI in space group P6_3mc has its ions in tetrahedra, and isn't the usual form, which is rock salt.", "The magnetic order is undecided, since the lowest states are too close to rank with confidence. One of them has opposed spins and no net moment, and the values are for another. The spins lie 7.7 Å or more apart and hardly couple, so they would be paramagnetic at all but the lowest temperatures.", "This is the lowest state found from five collinear starts. With the full k-points, and relaxed only where that promised a gain, the best other state, in which the share of Ce–Ce pairs that are opposed is none at 7.74 Å and all at 8.41 Å, lies within 0.1 meV per Ce of it."]}}